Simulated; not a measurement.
{"material": "amorphous Fe₆₂B₂₆Co₁₂", "nominal_atomic_percent": {"B": 26.0, "Co": 12.0, "Fe": 62.0}, "how_its_cells_were_made": "The learned potential PET-OMat-S 1.0 cooled 4 melts of about 100 atoms (starting temperature 2600 to 2800 K) at 71 to 78 K/ps, with its pressure corrected to DFT's, to 45% of their starting temperature, and then to 300 K in a few ps. VASP, in r²SCAN at one k-point, with collinear spin from a ferromagnetic start, then relaxed each glass's atoms and volume at 0 K. So fast a quench leaves more disorder than a real glass has, and the composition may really crystallise or unmix.", "cell": "Number 1 of 4. One cell's values scatter about the glass's.", "atoms_in_the_cell": {"B": 26, "Co": 12, "Fe": 62}, "structure": {"method": "A learned potential's quench, relaxed in r²SCAN by VASP.", "cubic_cell_side_angstrom": 10.024, "positions_angstrom": {"B": [[8.51, 9.64, 0.54], [8.19, 6.36, 5.92], [8.63, 1.19, 7.58], [2.36, 2.92, 4.4], [5.46, 1.98, 5.12], [7.07, 6.59, 9.08], [0.75, 5.68, 4.25], [4.51, 10.0, 1.98], [1.15, 1.92, 1.69], [1.92, 4.69, 0.21], [5.65, 0.11, 8.63], [4.83, 5.2, 7.6], [2.0, 7.13, 7.34], [1.11, 5.27, 2.56], [8.49, 2.75, 4.16], [6.12, 1.42, 7.64], [4.36, 7.38, 0.85], [2.68, 0.18, 6.76], [2.83, 8.28, 0.44], [0.45, 9.23, 4.53], [5.98, 4.62, 3.43], [8.61, 5.16, 1.17], [7.67, 7.52, 2.87], [3.3, 3.81, 5.58], [4.58, 5.74, 0.49], [3.65, 2.36, 0.16]], "Co": [[3.52, 1.69, 5.57], [4.73, 1.85, 1.7], [7.18, 9.62, 7.37], [9.13, 9.78, 6.17], [1.14, 8.75, 6.46], [9.05, 4.74, 7.06], [0.38, 6.42, 6.21], [6.98, 9.08, 4.4], [7.68, 1.06, 9.37], [8.98, 7.8, 4.73], [2.08, 9.13, 8.72], [7.85, 4.12, 2.75]], "Fe": [[4.81, 5.45, 5.4], [3.68, 4.19, 9.21], [2.25, 2.77, 7.22], [9.51, 2.76, 8.78], [8.55, 7.42, 0.53], [8.34, 7.36, 7.65], [4.73, 7.95, 4.63], [5.1, 6.89, 8.77], [9.19, 6.2, 2.8], [7.57, 3.28, 0.54], [2.73, 9.41, 4.73], [0.48, 2.99, 3.46], [8.55, 5.19, 9.22], [0.37, 7.14, 8.6], [0.84, 8.41, 0.81], [5.04, 0.06, 6.31], [7.38, 3.09, 7.81], [4.58, 9.31, 0.1], [6.25, 7.63, 6.45], [1.17, 4.18, 5.65], [0.06, 3.71, 1.07], [5.59, 2.22, 9.54], [3.73, 8.26, 7.12], [2.67, 4.99, 3.86], [0.26, 0.75, 0.23], [8.8, 1.67, 1.91], [1.16, 7.59, 3.27], [7.25, 1.41, 5.78], [0.49, 6.02, 0.73], [6.83, 3.74, 5.18], [2.71, 6.16, 1.56], [8.95, 4.84, 4.73], [9.38, 2.55, 6.09], [8.94, 0.71, 4.1], [2.52, 6.92, 5.2], [6.86, 6.29, 4.25], [5.02, 3.2, 6.9], [9.31, 9.28, 8.64], [6.81, 8.65, 9.56], [5.87, 8.28, 2.28], [5.21, 4.05, 1.55], [3.74, 1.14, 8.36], [0.95, 0.11, 2.74], [4.64, 6.16, 2.86], [6.67, 0.43, 1.52], [3.27, 8.52, 2.47], [5.07, 0.33, 3.86], [2.95, 5.3, 6.99], [6.65, 2.17, 3.25], [2.86, 1.35, 3.12], [1.75, 2.61, 9.65], [6.03, 4.69, 9.27], [2.62, 3.49, 1.87], [6.75, 6.05, 1.35], [1.02, 4.73, 8.41], [4.46, 3.25, 3.86], [1.17, 1.17, 5.24], [8.92, 9.0, 2.44], [2.73, 6.63, 9.23], [0.85, 0.93, 7.76], [2.66, 0.53, 0.77], [6.78, 5.36, 7.09]]}}, "density": {"method": "The volume that VASP's r²SCAN gave after the learned potential's quench.", "known_error": "Against 31 measured amorphous metals it was 3% high on average, and its root-mean-square error in a change was 9%.", "g_per_cm3": 7.34}}